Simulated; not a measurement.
{"formula": "TlBiMnCl6", "space_group": "P-31c", "property": "band gap", "method": {"name": "HSE06, without phonons or spin–orbit coupling, but for the values that name the coupling", "program": "dft", "known_error": "In our tests on 44 magnetic insulators of 3d metals, HSE06 missed the measured gap, mostly an edge of absorption, by 0.7 eV on average, and was usually too wide."}, "notes": ["Whether the gap is direct is judged in the zone of the magnetic cell, which is twice as large as the crystal's primitive cell and folds its bands.", "Excitations within a partly filled d shell can absorb light far below this gap.", "That is with the moments along c, and is only an estimate, since a magnet's band edges may be other states in the two methods.", "The remaining notes are on the crystal's structure and ground state.", "r²SCAN+U+rVV10 can choose the wrong magnetic order, or give one to a crystal that really has none."], "caution": "The crystal's structure or ground state is in some doubt; see the notes after the results.", "structure": {"cell": {"a": 6.865, "c": 13.297}, "sites": [["Tl", "2b", 0, 0, 0], ["Bi", "2c", "1/3", "2/3", 0.25], ["Mn", "2d", "2/3", "1/3", 0.25], ["Cl", "12i", 0.0191, 0.3839, 0.637]], "relaxed_in": "r²SCAN+U+rVV10 (U = 1.7 eV on Mn)", "starting_structure": "a calculated one from the Alexandria database"}, "values": {"band_gap_eV": 4.31, "gap_type": "indirect, but nearly direct", "least_direct_gap_eV": 4.33, "band_gap_with_spin_orbit_eV": 3.28, "sizes_of_the_largest_moments_within_atomic_spheres_μB": {"Mn": 4.51}}, "ground_state": {"method": "r²SCAN+U+rVV10", "program": "dft", "energy_above_hull_meV_per_atom": 29, "band_gap_eV": 3.72, "band_gap_with_spin_orbit_eV": 2.69, "magnetic_order": "antiferromagnetic", "kind_of_order_is_decided_in_this_method": false}, "notes_on_the_results": {"notes": ["The gap with spin–orbit coupling is HSE06's, less the 1.03 eV that the coupling takes from the gap in r²SCAN+U+rVV10 on this structure.", "The remaining notes are on the crystal's structure and ground state.", "The magnetic order is undecided, since the lowest states are too close to rank with confidence.", "The gap depends on the order: in r²SCAN+U+rVV10 and on the same k-points, another state, with a net moment of 5.0 μB per formula unit, has a gap that is 0.20 eV narrower.", "The ground state's band edges weren't searched for again with spin–orbit coupling, so its gap with that may be too wide."]}, "run_times": {"this_property": ["HSE06 single point with band energies (36 atoms, 6 k-points, bands at 11 k-points, spin-polarised): 4.0 min on 32 vCPUs (Intel Xeon)."]}}